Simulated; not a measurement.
{"formula": "Fr2ICl", "space_group": "R-3m", "property": "refractive index and optical absorption", "method": {"name": "r²SCAN+rVV10 by independent particles, moved to HSE06's gap, without excitons, local fields, phonons or spin–orbit coupling", "program": "dft", "known_error": "In our tests on 54 crystals with direct gaps over 1.2 eV, it missed the refractive index measured below the gap by 3% on average, while Abbe numbers were about a quarter too high, and absorption near the edge was often only half the measured."}, "notes": ["If p, d or f levels of I form a band edge, spin–orbit coupling mixes them, which can shrink the spread between polarisations.", "The onsets rest on HSE06's gap, which is too narrow in such halides, and leave out excitons, which lower a real edge and so take back part of that error. In our tests on five, that gap lay from 1.5 eV under the measured edge of absorption to 0.3 above it.", "The remaining notes are on the crystal's structure and ground state.", "Nearly all the compounds of Fr from which the hull is built are copies of like elements' compounds, so a missing competing phase is likelier than usual.", "The gap of a halide in r²SCAN+rVV10 is typically 25 to 35% too narrow, by our tests.", "With spin–orbit coupling a gap in r²SCAN+rVV10 is usually too narrow, so it needn't be nearer the real one than the gap without."], "caution": "Some of these results are doubtful; see the notes after them.", "values": {"refractive_index_at_long_wavelengths": 1.69, "electronic_permittivity": 2.85, "refractive_index_at_589_nm": 1.72, "refractive_index_at_589_nm_by_polarisation": {"across c": 1.72, "along c": 1.73}, "birefringence_at_long_wavelengths": 0.01, "birefringence_at_589_nm": 0.011, "abbe_number": 32, "onset_of_direct_absorption_at_1_per_μm_eV": 4.66, "onset_above_band_gap_eV": 0.05, "onset_of_direct_absorption_at_10_per_μm_eV": 5.55, "direct_absorption_at_589_nm_per_μm": 0, "efficiency_of_an_ideal_solar_cell_0.5_μm_thick_by_direct_absorption_percent": 0.0}, "structure": {"cell": {"a": 5.25, "c": 25.731}, "sites": [["Fr", "6c", 0, 0, 0.2396], ["I", "3a", 0, 0, 0], ["Cl", "3b", 0, 0, 0.5]], "relaxed_in": "r²SCAN+rVV10", "starting_structure": "a guess, made by putting other elements into another crystal's structure, with its cell estimated from like compounds, by learned potentials and a fit to DFT's volumes"}, "ground_state": {"method": "r²SCAN+rVV10", "program": "dft", "energy_above_hull_meV_per_atom": 60, "magnetic_order": "none"}, "notes_on_the_results": {"notes": ["Every transition is moved up by 0.57 eV, which makes the least direct gap 4.61 eV, as in HSE06. That is also its band gap.", "The transition across r²SCAN+rVV10's least direct gap, at Γ, is allowed: its Kane energy 2|p|²/m is 2.92 eV, as a mean over polarisations (4.4 across c and 0.00 along c). That is summed over the 2 transitions within about 0.03 eV of the lowest.", "Some polarisation reaches 1 per μm at 4.63 eV, and at 4.90 eV all of them do, a spread of 0.27 eV. By axis, it is first reached at 4.63 eV across c and 4.90 eV along c.", "Up to 12 eV, the mean ε₂, smoothed by 0.1 eV, has peaks of 3.1 at 7.1 eV and 4.5 at 8.7 eV.", "Spin–orbit coupling, which is left out, narrows the least direct gap by 0.35 eV, and may move the onsets by as much."]}, "run_times": {"this_property": ["HSE06 single point with band energies (4 atoms, 36 k-points, bands at 2 k-points): 10 s on 16 vCPUs (Intel Xeon).", "r²SCAN+rVV10 single point with independent-particle optics, 2 runs (4 atoms, 108 k-points): 30 s (1 k-point for the optics, 16 empty bands) and 7.6 min (34 empty bands, k·p interpolation between the k-points) on 4 vCPUs (Intel Xeon).", "Together these used 35 vCPU-minutes."]}}